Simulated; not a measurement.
{"material": "A free film of polar orthorhombic (Pca2₁) Hf0.5Zr0.5O2 with (111) faces, 5 layers of cations thick, at +1.5% biaxial strain, bare", "series": ["A free film of polar orthorhombic (Pca2₁) Hf0.5Zr0.5O2 with (111) faces, 5 layers of cations thick, bare. What changes is the strain.", "A free film of a compound in the phase polar orthorhombic (Pca2₁) with (111) faces, 5 layers of cations thick, at +1.5% biaxial strain, bare. What changes is the compound.", "A free film of Hf0.5Zr0.5O2 with faces that come from the fluorite cube's {111}, 5 layers of cations thick, at +1.5% biaxial strain, bare. What changes is the phase and its face.", "A free film of polar orthorhombic (Pca2₁) Hf0.5Zr0.5O2 with (111) faces, 5 layers of cations thick, at +1.5% biaxial strain. What changes is what cancels the polarisation's bound charge."], "method": "Plane-wave PAW DFT in VASP 6.6.1, with static nuclei and a 600 eV cutoff, on a neutral periodic film of Zr10Hf10O40 with 14 Å of vacuum and a dipole correction. It was cut from the crystal's r²SCAN+rVV10 structure (indexed on a cell of 5.248, 5.039 and 5.061 Å at 90.0°, 90.2° and 90.0°), with a face of 7.249 × 7.384 Å at 60.9°. Hf and Zr fill alternate planes, which cross the film. Energies are on a 1×2 k-mesh that is shifted off Γ. Levels are on a 2×2 one with Γ, which can miss a band's edge, and so are HSE06's energies, as differences from r²SCAN+rVV10's. One-shot HSE06 is HSE06's energy and levels on r²SCAN+rVV10's orbitals, without self-consistency. There is no vibrational energy, substrate or electrode. The learned potential PET-MAD, with an electrostatic term of ours, relaxed 534 arrangements of a face on 1 cut between the layers of cations, with the inside held, and then 24 whole films. It also relaxed 1 start made from the forms that like films take at another thickness or strain, in a smaller cell or in a like compound, or from its own with Hf and Zr exchanged. With steps from PET-MAD, r²SCAN+rVV10 relaxed 3 structures, and this is the lowest that keeps the phase. The others ended +0.10 and +0.27 eV from it. No larger cell was searched, and no other phase unless this film or a like one fell into it. Every atom was free, with no symmetry. The other functionals' values are single points on that structure and on its crystal's. By our own marks, a film keeps its phase if at most a twentieth of its middle layers' bonds break, as few are new, and as vectors they lie within 0.35 Å of the crystal's on average. A bond that moves by over 1.2 Å counts as broken.", "known_errors": ["r²SCAN+rVV10's bare surface energies, as means over Wulff shapes, against 17 measured on oxides, nearly all by calorimetry on powders: 28% off on average (our mark is 25%), and 7 are too large in size; the changes between them are 79% off (mark 50%), and 37 of 49 go the right way. This missed our marks. The measurements disagree too: monoclinic ZrO2 has 3.45 J/m² by its heat of solution (Radha et al., 2009), and 1.93 by that of adsorbing water (Drazin and Castro, 2015).", "r²SCAN+rVV10's shifts of the outer atoms, against 18 from diffraction on TiO2, Al2O3, MgO and ZnO: 64% off on average (our mark is 40%), and 12 are too large in size; 16 of 18 have the right sign. This missed our marks.", "The crystals' ionisation energies in HSE06, one-shot or self-consistent, against 9 from photoemission on oxides and GaN: 7% off on average (our mark is 10%), and 3 are too large in size; the changes between them are 71% off (mark 50%), and 24 of 27 go the right way. This missed our marks.", "A search with twice the effort, from another seed, found a lower form, by over 0.02 J/m², in 0 of 40 bare films that keep their phase. The largest gain was 0.00 J/m², or 0% of their mean surface energy.", "The records give the forms so found, but a film with no such start may have missed as much.", "In PBEsol, Quantum ESPRESSO's energies for each area differ from VASP's by 1.1% on average, in 82 of our bare films.", "On average over the 306 of our bare Hf0.5Zr0.5O2 films that had both, one-shot HSE06 differs from self-consistent HSE06 by 0.2% in the energy for each area, +0.05 eV (+0.6%) in the ionisation energy and +0.13 eV (+2.4%) in the gap."], "doubts": ["Some of these results are doubtful; see the notes after them."], "thickness_at_the_crystal's_density_nm": 1.46, "r²SCAN+rVV10_phase": "Of the 53 bonds that its middle has as cut, it has broken 0, and it has made 0 new. As vectors they lie 0.11 Å from the crystal's. The coordination there is 6.5. So it keeps its phase.", "energies": {"about": "The film's energy over that of its crystal under the same strain, for the area of its two faces, so it's their mean.", "excess_energy_J_per_m2": {"r²SCAN+rVV10": 1.685, "r²SCAN": 1.447, "PBEsol": 1.37, "LDA": 1.586, "one-shot HSE06": 1.328, "spread_as_percent_of_the_main_value": 21}, "the_compound's_usual_phase": "monoclinic (P2₁/c)", "the_film's_energy_over_that_phase's_crystal_meV_per_cation": {"r²SCAN+rVV10": 547.2, "r²SCAN": 488.1, "PBEsol": 473.6, "LDA": 542.2, "one-shot HSE06": 469.8}, "its_own_crystal's_part_of_that_meV_per_cation": {"r²SCAN+rVV10": 55.6, "r²SCAN": 65.7, "PBEsol": 73.9, "LDA": 79.2, "one-shot HSE06": 82.1}}, "r²SCAN+rVV10_stress": {"about": "The film's stress beyond its crystal's, as the mean of its two faces. It's positive where a face would shrink, and x is along the cell's first axis.", "excess_stress_N_per_m": {"xx": 2.36, "yy": 1.16, "xy": 0.41}, "the_crystal's_own_GPa": {"xx": 5.01, "yy": 5.42, "xy": 0.53}}, "r²SCAN+rVV10_polarisation": {"the_crystal's_bound_charge_by_formal_charges": "0.78 e on each face of the cell (27 μC/cm²), positive on the bottom", "cations'_mean_shift_against_the_anions_along_x_y_and_the_normal_A": {"in_the_crystal": [0.2, -0.118, -0.142], "in_the_film's_middle": [0.185, -0.097, -0.043]}, "about_that_shift": "The film's is the crystal's, plus the mean change in each middle cation's offset from the centre of the 8 anions that are its nearest in the unstrained crystal. ", "that_shift_in_the_middle_along_the_crystal's_as_percent_of_it": 73}, "levels_eV": {"the_top's_vacuum_over_the_bottom's": {"r²SCAN+rVV10": 1.28, "r²SCAN": 1.29, "PBEsol": 1.16, "LDA": 1.16}, "about_the_edges": "Against the vacuum beside each face. The film's own edges are its last filled and first empty levels, wherever in the film they lie. The crystal's edges are those of the bulk, placed by the mean potential at the middle layers' cations, so they leave out surface states and confinement.", "the_film's_own_edges": {"r²SCAN+rVV10": {"top": {"ionisation_energy": 7.06, "electron_affinity": 3.92}, "bottom": {"ionisation_energy": 5.78, "electron_affinity": 2.64}, "gap": 3.14}, "one-shot HSE06": {"top": {"ionisation_energy": 7.8, "electron_affinity": 3.45}, "bottom": {"ionisation_energy": 6.51, "electron_affinity": 2.17}, "gap": 4.34}}, "the_crystal's_edges": {"r²SCAN+rVV10": {"top": {"ionisation_energy": 7.92, "electron_affinity": 3.41}, "bottom": {"ionisation_energy": 6.64, "electron_affinity": 2.13}, "gap": 4.5}, "one-shot HSE06": {"top": {"ionisation_energy": 8.67, "electron_affinity": 2.93}, "bottom": {"ionisation_energy": 7.38, "electron_affinity": 1.65}, "gap": 5.74}}}, "r²SCAN+rVV10_structure": {"about": "Coordinations are Hoppe's effective ones, with their weighted bond lengths. An anion's charge is Bader's, with its hydrogens'. A face's anions are those down to 1.2 Å under its outer layer of cations.", "space_group_within_0.05_A": "P1", "its_cut_leaves_two_like_faces": false, "the_crystal": {"coordination": 6.7, "bond_A": 2.146, "bader_charge_e": 2.68, "anions": ["4 O on 3 cations at 2.12 Å, -1.33 e", "4 O on 4 cations at 2.20 Å, -1.35 e"]}, "layers_of_cations_from_the_top": {"coordination": [5.6, 6.6, 6.5, 6.6, 5.5], "bond_A": [2.124, 2.139, 2.135, 2.135, 2.108], "bader_charge_e": [2.65, 2.68, 2.67, 2.67, 2.63]}, "spacings_between_them_A": [2.896, 2.909, 2.922, 2.867], "their_changes_from_the_crystal's_percent": [-0.6, -0.1, 0.4, -1.6], "each_face's_anions_and_any_foreign_ones_inside": {"top": ["2 O on 2 cations at 2.00 Å, -1.26 e", "4 O on 3 cations at 2.17 Å, -1.34 e", "2 O on 4 cations at 2.21 Å, -1.33 e"], "bottom": ["2 O on 2 cations at 2.03 Å, -1.29 e", "4 O on 3 cations at 2.15 Å, -1.34 e", "2 O on 4 cations at 2.19 Å, -1.35 e"]}, "cell_A": [[7.249, 0.0, 0.0], [3.595, 6.451, 0.0], [0.0, 0.0, 27.6]], "fractional_positions": {"O": "0.2612 0.2851 0.7469; 0.7510 0.9634 0.7384; 0.3097 0.8682 0.7323; 0.8077 0.3326 0.7313; 0.1446 0.6545 0.7038; 0.6765 0.6788 0.6869; 0.5272 0.2766 0.6719; 0.1240 0.1872 0.6719; 0.9333 0.9690 0.6428; 0.4141 0.6449 0.6316; 0.9875 0.5438 0.6277; 0.4796 0.9985 0.6269; 0.8058 0.3426 0.5972; 0.3357 0.3568 0.5802; 0.7919 0.8726 0.5703; 0.1891 0.9500 0.5666; 0.5935 0.6546 0.5370; 0.0694 0.3292 0.5241; 0.1402 0.6763 0.5226; 0.6444 0.2302 0.5215; 0.4623 0.0263 0.4943; 0.9958 0.0323 0.4758; 0.4437 0.5564 0.4634; 0.8488 0.6387 0.4599; 0.2524 0.3360 0.4307; 0.7235 0.0168 0.4205; 0.7972 0.3625 0.4171; 0.3072 0.9087 0.4170; 0.1200 0.7131 0.3834; 0.6588 0.7130 0.3685; 0.1053 0.2307 0.3587; 0.4934 0.3225 0.3537; 0.8868 0.0392 0.3298; 0.4538 0.0343 0.3132; 0.3901 0.6895 0.3128; 0.9731 0.5766 0.3121; 0.7622 0.4027 0.2732; 0.7670 0.9052 0.2570; 0.3157 0.3569 0.2560; 0.1365 0.0000 0.2531", "Hf": "0.9872 0.0016 0.7130; 0.0025 0.4619 0.7070; 0.6675 0.6865 0.6093; 0.6513 0.1729 0.6053; 0.3266 0.3645 0.5023; 0.3140 0.8499 0.4989; 0.9829 0.0501 0.3993; 0.9776 0.5275 0.3925; 0.6567 0.7188 0.2937; 0.6091 0.2148 0.2855", "Zr": "0.4685 0.0396 0.7095; 0.4777 0.5524 0.7049; 0.1336 0.7098 0.6007; 0.1483 0.2151 0.5995; 0.8016 0.8999 0.4961; 0.7895 0.3978 0.4960; 0.4512 0.0755 0.3892; 0.4608 0.5813 0.3886; 0.0850 0.7921 0.2911; 0.1251 0.2482 0.2839"}}, "notes_on_the_results": {"doubts": ["By formal charges, the crystal's polarisation and any moved ions leave over 11 μC/cm² on each face. So its energy and stress include those of the field and the changed polarisation throughout it, and aren't its faces' own."]}, "run_times": ["a crystal's r²SCAN+rVV10 relaxation in VASP, with steps from PET-MAD, 2 runs (12 atoms): 255 to 281 s each on 16 vCPUs (AMD EPYC, Intel Xeon).", "a crystal's r²SCAN+rVV10 relaxation in VASP, with steps from PET-MAD (12 atoms): 639 s on 8 vCPUs (AMD EPYC).", "a search of the faces with the learned potential PET-MAD, 2 runs (60 atoms): 312 to 617 s each on 16 vCPUs (AMD EPYC).", "a film's r²SCAN+rVV10 relaxation in VASP, with steps from PET-MAD, 3 runs (60 atoms): 530 to 686 s each on 16 vCPUs (AMD EPYC).", "relaxations with the learned potential PET-MAD (60 atoms): 80 s on 8 vCPUs (AMD EPYC).", "a film's single points in VASP, in r²SCAN+rVV10, r²SCAN, PBEsol and the LDA, with Bader's charges by critic2 (60 atoms): 1,103 s on 16 vCPUs (Intel Xeon).", "a film's one-shot HSE06 single point in VASP, after one in r²SCAN+rVV10 (60 atoms): 1,528 s on 16 vCPUs (AMD EPYC).", "a crystal's single points in VASP, in r²SCAN+rVV10, r²SCAN, PBEsol and the LDA, with Bader's charges by critic2, 2 runs (12 atoms): 236 to 248 s each on 8 vCPUs (AMD EPYC).", "a crystal's one-shot HSE06 single point in VASP, after one in r²SCAN+rVV10, 4 runs (12 atoms): 174 to 248 s each on 8 vCPUs (AMD EPYC).", "a crystal's single points in VASP, in r²SCAN+rVV10, r²SCAN, PBEsol and the LDA, with Bader's charges by critic2, 2 runs (12 atoms): 169 to 322 s each on 16 vCPUs (AMD EPYC)."]}